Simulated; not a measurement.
{"formula": "Ra2LuPaO6", "space_group": "Fm-3m", "property": "spin–orbit splittings at the band edges", "method": {"name": "r²SCAN with spin–orbit coupling", "program": "dft", "known_error": "In our tests on 11 semiconductors with no atom heavier than tellurium, r²SCAN's split-off energies were typically 5% under the measured ones (in Carrier and Wei, arXiv:cond-mat/0403409), while its gaps are usually too narrow, and its spin splittings have had only one test against measurement (Sakano et al., arXiv:1205.3005)."}, "notes": ["The bands, and so the gap, were made self-consistent with spin–orbit coupling, with no atom moved.", "The crystal has an inversion, which with time reversal keeps every level twofold, so no band's spins are split.", "r²SCAN puts lutetium's filled 4f level too high, so it may form the valence top here or mix into it, where a real crystal's doesn't.", "The remaining notes are on the crystal's structure and ground state.", "Nearly all the compounds of Ra from which the hull is built are copies of like elements' compounds, so a missing competing phase is likelier than usual.", "Few compounds of Pa have been made, so a missing competing phase is likelier than usual.", "Where empty 5f levels set the gap, that in r²SCAN can be far narrower than a hybrid functional's, and we haven't tested it against measurement.", "With spin–orbit coupling a gap in r²SCAN is usually too narrow, so it needn't be nearer the real one than the gap without."], "structure": {"cell": {"a": 8.79}, "sites": [["Ra", "8c", 0.25, 0.25, 0.25], ["Lu", "4a", 0, 0, 0], ["Pa", "4b", 0.5, 0.5, 0.5], ["O", "24e", 0.2519, 0, 0]], "relaxed_in": "r²SCAN", "starting_structure": "a guess, made by putting other elements into another crystal's structure, with its cell estimated from like compounds, by learned potentials and a fit to DFT's volumes"}, "values": {"r²SCAN_gap_without_the_coupling_eV": 3.64, "r²SCAN_gap_with_the_coupling_eV": 3.31, "valence_top_at": "W", "conduction_bottom_at": "L", "valence_spin_splitting_meV": 0, "valence_spin_splitting_coefficient_α_eV_Å": 0, "conduction_spin_splitting_meV": 0, "conduction_spin_splitting_coefficient_α_eV_Å": 0}, "ground_state": {"method": "r²SCAN", "program": "dft", "energy_above_hull_meV_per_atom": 0, "magnetic_order": "none"}, "notes_on_the_results": {"notes": ["Without the coupling, neither edge is a threefold level that lies clear of the other bands, so no split-off energy is given."]}, "run_times": {"this_property": ["r²SCAN+SOC single point with band energies (10 atoms, 4×4×4 k-mesh, with a search for the band edges over many further k-points): 28 s on 16 vCPUs (AMD EPYC)."]}}